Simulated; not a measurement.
{"formula": "OsP2", "space_group": "Pnnm", "property": "relaxed structure and ground state", "method": {"name": "PBEsol", "program": "dft", "in_general": "The crystal is relaxed with density functional theory in a plane-wave PAW code, using PBEsol, a GGA functional, with spin. DFT starts from a learned potential's guess (PET-MAD or PET-OMat) where that lies near the starting structure, and from the starting structure too where the guess goes far. A few collinear magnetic orders are tried wherever a moment survives, and the relaxation keeps the starting symmetry unless such an order lowers it. All this is at 0 K, for perfectly ordered crystals, without zero-point energy, spin–orbit coupling, a Hubbard U or long-range dispersion forces."}, "structure": {"cell": {"a": 5.095, "b": 5.888, "c": 2.911}, "sites": [["Os", "2a", 0, 0, 0], ["P", "4g", 0.1625, 0.3715, 0]], "relaxed_in": "PBEsol", "starting_structure": "a measured one from the Crystallography Open Database", "before_relaxation": {"space_group": "Pnnm", "cell": {"a": 5.101, "b": 5.902, "c": 2.918}, "sites": [["Os", "2a", 0, 0, 0], ["P", "4g", 0.1634, 0.3723, 0]]}}, "values": {"volume_Å3_per_atom": 14.55, "density_g_per_cm3": 9.59, "formation_energy_eV_per_atom": -0.601, "band_gap_eV": 0.78, "least_direct_gap_eV": 1.1, "magnetic_order": "none"}, "measured": ["Measured at an unlisted temperature: a = 5.101 Å, b = 5.902 Å and c = 2.918 Å (Acta Chemica Scandinavica A 31, 253, 1977; COD 9009916). The relaxed volume is 0.6% smaller. In the measured cell, the relaxed fractional coordinates put every atom within 0.01 Å of its measured place."], "notes_on_the_results": {"notes": ["Relaxed OsP₂: space group Pnnm, 6 atoms in the primitive cell, 14.55 Å³ per atom, 9.59 g/cm³", "Neighbours: Os has 6 P (2 at 2.34 and 4 at 2.38 Å) and 2 Os at 2.91 Å [OsP₆ octahedron, angles 76 to 104°]. P has 1 P at 2.24 Å and 3 Os (1 at 2.34 and 2 at 2.38 Å).", "Formation energy: −0.601 eV per atom, from hcp Os (space group P6_3/mmc) and black P (space group Cmce; measured enthalpies start from red P or else from white P, which lies higher).", "Magnetism: no moments survive from a start with parallel spins.", "Band gap (PBEsol): 0.78 eV, indirect, from a point near k = (0, 0.37, 0.19) to a point near k = (0.01, 0.01, 0.17). The least direct gap is 1.10 eV, at a point near k = (0, 0.25, 0.2). Here k is in the reciprocal axes of the conventional cell."]}, "run_times": {"this_calculation": ["The learned potential PET-MAD, first guess at the structure, which DFT may not use (6 atoms): 11 s on 4 vCPUs (AMD EPYC).", "PBEsol single point, 3 runs (6 atoms): from 5 s (108 k-points, spin-polarised) to 7 s (450 k-points) on 4 vCPUs (Intel Xeon), summing to 19 s.", "PBEsol relaxation (6 atoms, 216 k-points, 6 steps): 8 s on 4 vCPUs (Intel Xeon).", "PBEsol single point with band energies, 3 runs (6 atoms, 270 k-points): from 6 s (bands at 33 k-points) to 10 s (bands at 256 k-points) on 4 vCPUs (Intel Xeon), summing to 23 s.", "Together these used 4.1 vCPU-minutes."]}}